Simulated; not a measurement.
{"formula": "Li3IrO4", "space_group": "C2/m", "property": "refractive index and optical absorption", "method": {"name": "r²SCAN by independent particles, moved to HSE06's gap, without excitons, local fields, phonons or spin–orbit coupling", "program": "dft", "known_error": "We have no test on magnets, and in our tests on 54 other crystals with direct gaps over 1.2 eV, it missed the refractive index measured below the gap by 3% on average."}, "notes": ["Spin–orbit coupling, which is left out, may change the gap and this spectrum.", "The onsets share the error of HSE06's gap. In our one test on a magnet of a 4d or 5d metal HSE06's gap was about 2 eV wider than the measured one, and in 44 magnetic insulators of 3d metals it missed by 0.7 eV on average.", "The remaining notes are on the crystal's structure and ground state.", "With spin–orbit coupling a gap in r²SCAN is usually too narrow, so it needn't be nearer the real one than the gap without.", "The magnetic orders were compared without spin–orbit coupling, which is strong on Ir, and can change which is lowest.", "r²SCAN can choose the wrong magnetic order, or give one to a crystal that really has none."], "caution": "Some of these results are doubtful; see the notes after them.", "values": {"refractive_index_at_long_wavelengths": 2.35, "electronic_permittivity": 5.51, "refractive_index_at_589_nm": 2.68, "refractive_index_at_589_nm_by_polarisation": {"at 22° from a": 2.24, "along b": 2.63, "at 35° from c": 3.1}, "birefringence_at_long_wavelengths": 0.562, "birefringence_at_589_nm": 0.857, "abbe_number": null, "onset_of_direct_absorption_at_1_per_μm_eV": 2.28, "onset_above_band_gap_eV": 0.04, "onset_of_direct_absorption_at_10_per_μm_eV": 2.43, "direct_absorption_at_589_nm_per_μm": 0, "efficiency_of_an_ideal_solar_cell_0.5_μm_thick_by_direct_absorption_percent": 16.5}, "structure": {"cell": {"a": 9.665, "b": 3.058, "c": 4.986, "beta": 102.65}, "sites": [["Li", "2a", 0, 0, 0], ["Li", "4i", 0.2516, 0, 0.7712], ["Ir", "2d", 0, 0.5, 0.5], ["O", "4i", 0.1128, 0, 0.3917], ["O", "4i", 0.38, 0, 0.1434]], "relaxed_in": "r²SCAN", "starting_structure": "a calculated one from the Open Quantum Materials Database"}, "ground_state": {"method": "r²SCAN", "program": "dft", "energy_above_hull_meV_per_atom": 0, "magnetic_order": "antiferromagnetic"}, "notes_on_the_results": {"notes": ["Every transition is moved up by 1.25 eV, which makes the least direct gap 2.28 eV, as in HSE06. The band gap in HSE06 is 2.24 eV, and without phonons nothing is absorbed between the two.", "The transition across r²SCAN's least direct gap is weak: its Kane energy 2|p|²/m is 0.03 eV, as a mean over polarisations. No transition at that point up to 3.0 eV higher has a mean Kane energy of 1 eV.", "The polarisations' onsets lie close together: their spread, from where one reaches 1 per μm to where all do, is 0.04 eV.", "Up to 9 eV, the mean ε₂, smoothed by 0.1 eV, has peaks of 4.7 at 2.7 eV, 8.2 at 4.1 eV and 4.6 at 6.8 eV.", "The mean index rises by 0.2687 from 656 to 486 nm, for an Abbe number of 6.3, which doesn't count, since the crystal absorbs at or near those wavelengths.", "Sunlight (AM1.5G) offers 9.9 mA/cm² above the band gap of 2.24 eV, of which a film 500 nm thick on a mirror, with no reflection at its front, absorbs 9.3. With only the radiative loss of a perfect absorber with that gap, a film's efficiency would be 16.5%. That is as uncertain as the absorption near the edge.", "The shift exceeds the gap that it corrects, so the strength of the absorption near the edge is uncertain. Where that absorption is strong, the index is uncertain too, even at long wavelengths. In a magnet one shift for all transitions is crude, and those within an ion's own shell, which colour many such crystals, are missing. Its magnetic order, with its orbitals, has less symmetry than the given structure, and so adds to any difference between polarisations. Domains, or warmth, would average that part out. If p, d or f levels of Ir form a band edge, spin–orbit coupling mixes them, which can brighten a weak or forbidden transition, though not one that parity forbids.", "The remaining notes are on the crystal's structure and ground state.", "Without a U, the gap in r²SCAN of a compound with moments on an open d shell can be several times too narrow.", "By the formula's charges, its Ir has four 5d electrons, and in an octahedron spin–orbit coupling usually leaves such an ion with no moment (J = 0). So the real crystal may well have no moments on Ir, and no order of them. In our tests K₂OsBr₆ and Ba₂YIrO₆ kept their moments even with the coupling, though both are really non-magnetic (Warzanowski et al., doi:10.1103/PhysRevB.108.125120, 2023; and Hammerath et al., arXiv:1707.06027, 2017)."]}, "run_times": {"this_property": ["HSE06 single point with band energies (32 atoms, 24 k-points, bands at 8 k-points, spin-polarised): 42 s on 16 vCPUs (AMD EPYC).", "r²SCAN single point with independent-particle optics (32 atoms, 144 k-points, 194 bands, k·p interpolation between the k-points, spin-polarised): 2.2 min on 16 vCPUs (AMD EPYC).", "r²SCAN single point with independent-particle optics (32 atoms, 144 k-points, 1 k-point for the optics, 59 empty bands, spin-polarised): 43 s on 16 vCPUs (AMD EPYC).", "Together these used 58 vCPU-minutes."]}}